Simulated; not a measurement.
{"formula": "Sr3Au11", "space_group": "Immm", "property": "orbital make-up of the electronic states", "method": {"name": "r²SCAN, with Löwdin's projections of the states", "program": "our DFT code", "known_error": "In our tests on 61 crystals, our DFT code and VASP agreed within 0.05 eV on a centre and 1 point on a share nine times in ten, but another choice of orbitals often changes a share by 10 to 60% of itself, and typically moves a centre by 0.1 eV, or by 0.3 for an early metal's d and 0.7 for a metal's p."}, "notes": ["Our DFT code projects the states on free atoms' orbitals, made orthogonal by Löwdin's method, and our own script averages over energy, so counts and shares are approximate.", "A shell's centre is the mean energy of the middle 80% of its filled states, over all its element's atoms, and its marks are the means around their 10% and 90% points. Its count includes its share of the bonds, so a formally empty shell has one too.", "Energies are from the Fermi level, and states are counted down to −12 eV. A shell may have gaps between its marks, so its centre is a mean and needn't be a level. Weight in a distant band can pull a mark far out, and the centre too.", "Densities of states are of both spins, and are converged to about 5%, except beside narrow peaks and in dips. Those at the Fermi level are averaged over about 0.1 eV, so beside a steep edge they take in its tail.", "The empty d shell of Sr is projected on for the shares, and not for the counts.", "The d shell of Sr is wide enough to take in part of the neighbours' states, so its weight at the Fermi level can be too high.", "These states are calculated without spin–orbit coupling, which would split Au 5d."], "caution": "Some of these results are doubtful; see the notes after them.", "values": {"filled_shells": {"Au 5d": {"electrons_per_atom": 9.8, "centre_eV": -4.2, "lower_mark_eV": -5.8, "upper_mark_eV": -2.5}}, "states_at_the_fermi_level_per_eV_per_atom": 0.24, "mean_states_per_eV_per_atom_in_ranges_from_the_fermi_level": {"−1.5 to 0 eV": 0.3, "−0.3 to 0 eV": 0.31, "0 to 0.3 eV": 0.2, "0 to 1.5 eV": 0.34}, "shares_at_the_fermi_level_percent": {"Sr 4d": 22, "Au 5d": 19, "the rest": 59}, "states_at_the_fermi_level_per_eV_per_atom_of_its_element": {"Sr 4d": 0.24, "Au 5d": 0.058}}, "structure": {"cell": {"a": 4.572, "b": 9.992, "c": 13.664}, "sites": [["Sr", "2a", 0, 0, 0], ["Sr", "4i", 0, 0, 0.3058], ["Au", "2d", 0.5, 0, 0.5], ["Au", "4h", 0, 0.1965, 0.5], ["Au", "8l", 0, 0.2786, 0.1248], ["Au", "8l", 0, 0.3643, 0.33]], "relaxed_in": "r²SCAN", "starting_structure": "a calculated one from the Alexandria database"}, "ground_state": {"method": "r²SCAN", "program": "our DFT code", "energy_above_hull_meV_per_atom": 12, "magnetic_order": "none"}, "notes_on_the_results": {"notes": ["Within 1.5 eV of the Fermi level the density of states, per eV and atom and averaged over about 0.1 eV, is highest (0.43) at +1.40 eV. Within 1.5 eV of the Fermi level it is lowest (0.18) at the lower end of that range.", "The rest of the states lies in shells that aren't named, such as most elements' outer s, or in no orbital, as between the atoms. At the Fermi level it is so large that the named shells are a poor description. Most metals' empty p shells aren't projected on, so their neighbours' counts and shares take in part of that weight."]}, "run_times": {"this_property": ["Our DFT code, r²SCAN single point with density of states, 2 runs (14 atoms, 9×9×9 k-mesh, 16×16×16 k-mesh for the density of states): 2.5 to 2.8 min each on 16 vCPUs (AMD EPYC).", "Of these, the runs added for the analysis of the shells (methods run: r²SCAN) used 45 vCPU-minutes.", "Of these, the runs added for the analysis of the Fermi level (methods run: r²SCAN) used 39 vCPU-minutes.", "A calculation may also rest on runs that weren't added for it."]}}